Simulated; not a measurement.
{"formula": "Ag2Cu2O3", "space_group": "I4_1/amd", "property": "vacancy", "of": {"defect": "Ag vacancy", "charge": 0}, "method": {"name": "r²SCAN supercell, relaxed in a fixed cell", "program": "dft", "known_error": "In 25 pure metals the vacancy's energy was 0.3 eV from the measured one on average and up to 1.1 eV off, and five vacancies other than O's in compounds with a gap were 0.2 to 1.1 eV too low; no alloy or metallic compound was checked, and of magnetic compounds only two oxides, whose O vacancies were 0.3 and 0.9 eV too high."}, "notes": ["It is in an antiferromagnetic supercell of 84 atoms that repeats every 10.7 Å.", "In the compound the chemical potential of Ag is at most its element's, and wherever it is lower, the vacancy costs less by as much.", "Only the neutral defect was calculated, though in a crystal with a gap a charged one may cost less.", "The remaining notes are on the crystal's structure and ground state.", "r²SCAN binds monovalent Cu in oxides too weakly against divalent Cu and the metal, by about 0.1 eV for each Cu atom in our test against measurement. So it makes Cu₂O unstable against CuO and Cu, though the real one is stable.", "r²SCAN can choose the wrong magnetic order, or give one to a crystal that really has none."], "caution": "Some of these results are doubtful; see the notes after them.", "values": {"formation_energy_with_its_atom_put_in_its_element_eV": 0.56, "the_same_with_no_atom_moved_eV": 0.78, "element_as": "fcc Ag (space group Fm-3m)", "change_of_net_moment_muB": 1.0}, "structure": {"origin_choice": 2, "cell": {"a": 5.871, "c": 10.718}, "sites": [["Ag", "8c", 0, 0, 0], ["Cu", "8d", 0, 0, 0.5], ["O", "4b", 0, 0.25, 0.375], ["O", "8e", 0, 0.25, 0.1372]], "relaxed_in": "r²SCAN", "starting_structure": "a measured one from the Crystallography Open Database"}, "ground_state": {"method": "r²SCAN", "program": "dft", "energy_above_hull_meV_per_atom": 8, "magnetic_order": "antiferromagnetic"}, "notes_on_the_results": {"notes": ["Relaxing moves the nearest atoms: 2 O by 0.15 Å inwards on average.", "The crystal's gap in r²SCAN is 0.79 eV, and the vacancy leaves 2.0 empty states in it, about 0.2 eV above the valence band.", "Many real oxides, nitrides and halides trap a hole on one or two anions beside a cation's vacancy, and a functional without exact exchange tends to spread it. So such a vacancy's empty levels may lie much deeper in the gap, and nothing here shows that it is a shallow acceptor.", "A learned potential (PET-OMat) gave DFT its first guess, and found no other low minimum by pushing the atoms around this vacancy.", "The remaining notes are on the crystal's structure and ground state.", "In its magnetic order, a distortion strains the crystal by up to 1.0% and shifts atoms by up to 0.02 Å, which is averaged out in the structure that is given.", "Without a U, the gap in r²SCAN of a compound with moments on an open d shell can be several times too narrow."]}, "run_times": {"this_property": ["The learned potential PET-OMat, relaxations of a supercell with a vacancy (83 atoms, 1 defect position): 39 s on 16 vCPUs (AMD EPYC).", "r²SCAN relaxation in a fixed cell, 2 runs (15 k-points, spin-polarised): 1.8 min (84 atoms, 5 steps) and 9.4 min (83 atoms, 11 steps) on 16 vCPUs.", "r²SCAN single point, 6 runs (spin-polarised): from 8 s (28 atoms, 45 k-points) to 6.0 min (83 atoms, 48 k-points) on 16 vCPUs, summing to 18 min.", "Together these used 7.9 vCPU-hours.", "Its runs, timed or not, include those on the perfect crystal, but not any shared ones behind its element's energy."]}}